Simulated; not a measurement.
{"formula": "LaZn2AsN", "space_group": "Cmcm", "property": "relaxed structure and formation energy", "method": {"name": "r²SCAN", "program": "dft", "known_error": "On compounds other than oxides and halides in our tests, it missed measured formation enthalpies by 0.06 eV per atom and volumes by 1.6% on average. Its competing phases and elements may have used any of our builds. Put on one zero, their energies agreed within 0.13 meV per atom in nine of ten, but about one magnetic run in fifty ended in another state."}, "notes": ["A learned potential took the relaxation's first steps, and DFT finished it. No distortion of lower symmetry was looked for, except any that an order of spins or orbitals brings, so the crystal may be unstable against one.", "The hull is built from a list of measured and predicted phases of these elements, in the same method. Most of those were relaxed by a learned potential and then loosely by DFT, which in a few left the potential's cell as it was.", "The states at the Fermi level are averaged over about 0.1 eV.", "Our list of phases has no other structure of this formula, so none was compared."], "structure": {"cell": {"a": 3.826, "b": 11.26, "c": 7.94}, "sites": [["La", "4c", 0, 0.4575, 0.25], ["Zn", "8f", 0, 0.17, 0.0469], ["As", "4c", 0, 0.7317, 0.25], ["N", "4a", 0, 0, 0]], "relaxed_in": "r²SCAN", "before_relaxation": {"source": "a calculated one from the Alexandria database", "space_group": "Cmcm", "cell": {"a": 3.845, "b": 11.394, "c": 7.989}, "sites": [["La", "4c", 0, 0.4579, 0.25], ["Zn", "8f", 0, 0.1696, 0.0485], ["As", "4c", 0, 0.7333, 0.25], ["N", "4a", 0, 0, 0]]}}, "values": {"formation_energy_eV_per_atom": -0.714, "energy_above_hull_meV_per_atom": 68, "cohesive_energy_eV_per_atom": 3.62, "band_gap_eV": 0.0, "states_at_fermi_level_per_eV_per_atom": 0.14, "unenhanced_sommerfeld_coefficient_mJ_per_K2_per_mol_of_atoms": 0.33, "density_g_per_cm3": 6.96, "volume_Å3_per_atom": 17.1, "magnetic_order": "none", "dimensions_of_bonding": 3, "is_polar": false, "nearest_neighbours_Å": {"Zn–N": 1.95, "Zn–As": 2.6, "La–N": 2.8}, "neighbours": {"La": "4 N at 2.80 Å, 3 As (1 at 3.09 and 2 at 3.18 Å), 10 Zn (4 at 3.36, 4 at 3.46 and 2 at 3.62 Å) and 2 La at 3.83 Å", "Zn": "1 N at 1.95 Å, 3 As at 2.60 Å, 2 Zn at 2.73 Å and 2 La at 3.36 Å [ZnNAs₃ tetrahedron, angles 95 to 117°; 1 more Zn at 3.23 Å]", "As": "6 Zn at 2.60 Å and 3 La (1 at 3.09 and 2 at 3.18 Å)", "N": "2 Zn at 1.95 Å (180° apart) and 4 La at 2.80 Å"}, "lowest_mixture_of_other_formulas": [{"formula": "LaZn3As3", "space_group": "R-3", "share_of_atoms": 0.467, "formation_energy_eV_per_atom": -0.723, "structure_is_by_analogy": true}, {"formula": "La2Zn2N3", "space_group": "C2/m", "share_of_atoms": 0.45, "formation_energy_eV_per_atom": -0.95, "structure_is_from": "Alexandria"}, {"formula": "LaZn13", "space_group": "Fm-3c", "share_of_atoms": 0.066, "formation_energy_eV_per_atom": -0.249, "structure_is_from": "the Materials Project"}, {"formula": "Zn3N2", "space_group": "Ia-3", "share_of_atoms": 0.018, "formation_energy_eV_per_atom": -0.029, "structure_is_from": "the Materials Project"}], "energy_above_that_mixture_meV_per_atom": 68}, "notes_on_the_results": {"notes": ["Through its 3 As and 4 N, La shares faces with 2 La, edges with 2 La and 10 Zn, and corners with 8 La and 6 Zn. Through its 3 As and 1 N, Zn shares edges with 5 La and 3 Zn, and corners with 3 La and 10 Zn (Zn–As/N–Zn 95 to 180°).", "The formation energy is relative to double hcp La, hcp Zn, black As (not its usual form) and N₂ molecules.", "The LaZn₃As₃ in the mixture lies 3 meV per atom below a measured form, which is in space group Pnma (COD 4326722).", "No lower state came from starting with parallel spins."]}, "run_times": {"relaxation_and_ground_state": ["The learned potential PET-MAD, first guess at the structure, which DFT may not use (10 atoms): 10 s on 4 vCPUs (AMD EPYC).", "r²SCAN single point, 5 runs (10 atoms): from 12 s (48 k-points, spin-polarised) to 22 s (540 k-points) on 4 vCPUs (AMD EPYC), summing to 85 s.", "r²SCAN relaxation (10 atoms, 240 k-points, 6 steps): 11 s on 16 vCPUs (AMD EPYC).", "r²SCAN single point with band energies (10 atoms, 300 k-points, bands at 204 k-points): 13 s on 16 vCPUs (AMD EPYC).", "Together these used 13 vCPU-minutes."]}}